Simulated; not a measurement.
{"formula": "CaCoNi", "space_group": "Imma", "property": "electric field gradients and quadrupole couplings", "method": {"name": "r²SCAN", "program": "our DFT code", "known_error": "In our tests on 74 crystals, none a known magnet or with a U, 83 quadrupole couplings lay typically 10% from the measured ones, but small ones can be far off, and in four salts with nearly degenerate d orbitals Fe's Mössbauer splittings were mostly 1.6 to 3 times too large."}, "notes": ["The gradients are for atoms at rest. Vzz is the tensor's principal value of largest size. A coupling is the size of eQVzz/h, for the isotope's tabulated quadrupole moment Q (Stone, IAEA, INDC(NDS)-0833, 2021).", "The gradient at Ni is less sure than the known error says. In our repeats of gradients over 0.3 × 10²¹ V/m² that passed our other checks, our DFT code's and VASP's sizes differed by over a quarter at 17 of 48 sites of Ni and 12 of 44 of Ir, against 4% of all others.", "The gradients are those of the magnetic state, whose order, uneven filling of the orbitals or slight distortion can give a site a gradient or an asymmetry that the structure's symmetry forbids. Where it makes a site's atoms differ, the largest is given. An NQR line leaves out the hyperfine field of that order, which would split it.", "The remaining notes are on the crystal's structure and ground state.", "r²SCAN puts the magnetic metals Cr, Fe and Co too low in energy beside many of their compounds, so one that has been made can seem unstable, most of all where that element is among its competing phases.", "r²SCAN can give a metal moments that are too large, or that the real one lacks, and can choose the wrong order."], "caution": "Some of these results are doubtful; see the notes after them.", "values": {"sites": {"Ca": {"Vzz_1e21_V_per_m2": -0.61, "asymmetry": 0.84, "isotope": "43Ca", "quadrupole_coupling_size_MHz": 0.605, "highest_NQR_line_MHz": 0.12}, "Ni": {"Vzz_1e21_V_per_m2": 3.28, "asymmetry": 0.45, "isotope": "61Ni", "quadrupole_coupling_size_MHz": 12.8, "highest_NQR_line_MHz": 6.64}, "Co": {"Vzz_1e21_V_per_m2": -4.9, "asymmetry": 0.46, "Vzz_axis": "towards a neighbouring Co", "isotope": "59Co", "quadrupole_coupling_size_MHz": 49.7, "highest_NQR_line_MHz": 10.4}}}, "structure": {"cell": {"a": 5.259, "b": 4.877, "c": 7.283}, "sites": [["Ca", "4e", 0, 0.25, 0.6276], ["Ni", "4c", 0.25, 0.25, 0.25], ["Co", "4a", 0, 0, 0]], "relaxed_in": "r²SCAN", "starting_structure": "a guess, made by putting other elements into a structure that a learned potential had relaxed, and scaling its cell"}, "ground_state": {"method": "r²SCAN", "program": "our DFT code", "energy_above_hull_meV_per_atom": 106, "magnetic_order": "ferromagnetic"}, "notes_on_the_results": {"notes": ["By Löwdin's projections, Co's d orbitals hold 7.77 electrons, and dxy + dx²−y² − (dxz + dyz)/2 − dz² is −0.06, with z along the axis of Vzz. These counts move charge from anions to cations, so they compare only between sites with like neighbours, and to about 0.03 electron. A positive imbalance makes Vzz more positive, but uneven p orbitals, which aren't counted, often outweigh it.", "At Ca and Ni, a coarser mesh of k-points may change the gradient by up to a quarter, or by 0.04 × 10²¹ V/m² where it is small.", "Where the asymmetry is near 1, Vzz's sign and axis say little."]}, "run_times": {"this_property": ["Our DFT code, r²SCAN single point with electric field gradients, 2 runs (6 atoms, spin-polarised): 42 s (2,025 k-points) and 57 s (4,608 k-points) on 16 vCPUs (AMD EPYC).", "Our DFT code, r²SCAN single point (6 atoms, 10×10×10 k-mesh, spin-polarised): 1.7 min on 4 vCPUs (AMD EPYC).", "Together these used 33 vCPU-minutes."]}}